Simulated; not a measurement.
{"formula": "Sr3Si2As4", "space_group": "C2/c", "property": "point defect", "of": {"defect": "N on As's site", "site": ["As", "8f", 0.2467, 0.1968, 0.2816]}, "method": {"name": "HSE06 supercell at one k-point, with the atoms held where r²SCAN+rVV10 left them after a search in PBEsol, and corrected for its size", "program": "VASP 6.6.1, with our DFT code for the band gap and the permittivities, and pydefect 0.10.1 for the correction", "known_error": "This sort of defect wasn't checked systematically, but donors' levels deeper than 0.1 eV were 0.3 eV from measured ones on average, and anion vacancies' 0.5 eV."}, "notes": ["Charges from +2 to −2 were calculated, in a supercell of 54 atoms whose images lie 10.5 Å apart. There, at one mean-value k-point, away from Γ, VASP relaxed 18 defect structures with PBEsol, and then, with r²SCAN+rVV10, the best at each charge that the defect held. A relaxation stops, often at its first step in the second functional, once it is predicted to gain under 4 meV more in the first or 8 meV in the second, and that gain is counted. One that runs out of steps may have up to 50 meV left. The size correction (after Kumagai and Oba) uses a static permittivity of 13.2 to 15.1 by axis. Of two sites it is on the one that is lowest at a charge of 0, by 0.39 eV in PBEsol. Its other charges were started only there, and on another site its levels may differ.", "VASP then ran HSE06 on one of the defect's structures and on the perfect cell, with the atoms held. Those are the states that were stable in r²SCAN or might become so, and the hybrid hasn't tested any other charge. The valence-band top is the perfect cell's highest level, moved by r²SCAN's step from its k-point to the true top, and the gap of 1.5 eV is HSE06's by our DFT code.", "An electron that might trap itself beside it wasn't sought. Only the nearest neighbours are listed, so longer bonds may be left out.", "The remaining notes are on the crystal's structure and ground state.", "The gap in r²SCAN+rVV10 is typically 20 to 30% too narrow, by our tests."], "structure": {"cell": {"a": 9.197, "b": 16.824, "c": 7.373, "beta": 122.49}, "sites": [["Sr", "4e", 0, 0.0582, 0.25], ["Sr", "4e", 0, 0.5655, 0.25], ["Sr", "4e", 0, 0.8136, 0.25], ["Si", "8f", 0.1514, 0.3209, 0.3441], ["As", "8f", 0.245, 0.4334, 0.2523], ["As", "8f", 0.2467, 0.1968, 0.2816]], "relaxed_in": "r²SCAN+rVV10", "starting_structure": "a measured one from the Crystallography Open Database"}, "values": {"host_band_gap_eV": 1.49, "stable_charges": [0], "transition_levels": []}, "ground_state": {"method": "r²SCAN+rVV10", "program": "our DFT code", "energy_above_hull_meV_per_atom": 0, "magnetic_order": "none"}, "notes_on_the_results": {"notes": ["The defect is neutral at every Fermi level, with no level found in the gap. No positive state was found to be stable in the gap. No negative state was found to be stable in the gap.", "Counting from the valence-band top, the study from r²SCAN+rVV10's energies, in the same gap, has no level in the gap.", "At a charge of 0, it has 2 Si at 1.77 Å, where As had 2 Si at 2.41 Å, and lies 0.7 Å off the site."]}, "run_times": {"this_property": ["Our DFT code, r²SCAN single point (18 atoms, 3×3×3 k-mesh): 10 s on 4 vCPUs (AMD EPYC).", "Our DFT code, r²SCAN single point (18 atoms, 90 k-points): 10 s on 16 vCPUs (AMD EPYC).", "Our DFT code, r²SCAN single point with band energies (18 atoms, 3×3×3 k-mesh, bands at 66 k-points): 15 s on 16 vCPUs (AMD EPYC).", "Our DFT code, r²SCAN single point with band energies, 2 runs (18 atoms): 11 s (3×3×3 k-mesh, bands at 5 k-points) and 20 s (40 k-points, bands at 4 k-points) on 4 vCPUs (AMD EPYC).", "Our DFT code, HSE06 single point with band energies (18 atoms, 36 k-points, bands at 5 k-points): 3.0 min on 32 vCPUs (AMD EPYC).", "Our DFT code, r²SCAN DFPT Γ-point phonons, permittivity and Born charges with their ground state (18 atoms, 48 k-points, further k-points of its own for the field's response): 3.0 min on 16 vCPUs (AMD EPYC).", "pydefect, finite-size charge corrections, 23 runs: 2 to 7 s each on 4 vCPUs, summing to 86 s.", "Its runs, timed or not, include those on the perfect crystal, and the semilocal search for the defect's structures."]}}